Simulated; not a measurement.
{"material": "amorphous Sc₀.₉Al₀.₁O₁.₅ on GaAs", "family": "amorphous insulators on silicon, germanium and other cubic channels", "design": {"channel": "GaAs", "host": "Sc", "guest": "Al", "share": 0.1, "nitrogen": 0}, "what": "one cell of amorphous Sc₀.₉Al₀.₁O₁.₅", "formula": "Al4Sc38O63", "method": "Quenched from the melt with the learned potential PET-MAD, which also gave the vibrations, and relaxed with its cell in r²SCAN (our DFT code). The gap with vibrations is from one snapshot, so its difference from the gap at rest is noisy. A gap is at Γ. It passes over one filled level for every 20 anions, and up to as many empty ones that are spread over fewer than ten atoms. The number of empty levels that are passed over is 1 in r²SCAN, 0 in HSE06, and in dielectric-dependent PBE0 0 at rest and 0 in the snapshot. So those four gaps may not all end on the same level. With no empty level passed over in each, and the same filled ones, the gaps would be 4.16, 5.38, 6.05 and 5.94 eV. Our DFT code is version 0.2.0, and VASP is version 6.6.1, in our patched build r10. PET-MAD gives forces in two ways, as the gradient of its energy and by a quicker direct prediction, which needn't agree with it. This cell was quenched with the gradient, and the glasses in the method's own check against measurements with the direct forces. The optical permittivity is from r²SCAN in VASP.", "check_against_measurements": {"summary": "This method failed its check, against internal photoemission from one group on 12 channels and photoemission from seven groups on silicon. Between channels, a change in the insulator's conduction edge over the channel's valence edge was 0.68 eV off (root mean square), where 0.5 was allowed and predicting no change gives 0.70. A change of insulator was 0.69 eV off for electrons, against 0.64, and 0.87 for holes, against 0.92. Without silica, both were about twice as far off as predicting no change. Against internal photoemission, the conduction edges of insulators other than silica lay 0.5 eV too low on silicon, on average, and 0.5 eV too high on germanium. Barriers for holes were 0.7 eV too high on average, and Al₂O₃'s and HfO₂'s on silicon 0.9 to 2.3 eV too high. Nine of the alloy channels weren't compared, SiGe among them. The channel's gap, which the barrier for electrons subtracts, is unchecked, as are the density, the permittivity and the bonds.", "properties": {}}, "caveats": ["By our own rule, a cell is partly crystallised if its cations' strongest Bragg peak is over half a perfect crystal's. Glassy ones have 0.15 to 0.4 of it, and some lie between.", "The hybrid's gaps of these glasses can miss those of real films by about 2 eV either way. Silica's is 9.9 eV against a measured 8.9 (Afanas'ev and Stesmans, 2000)."], "quench_ps": 14.1, "partly_crystallised": false, "density_g_cm3": 3.7, "optical_permittivity_zz": 4.145, "gap_ev": {"r2scan": 4.318, "hse06": 5.376, "dielectric_dependent_pbe0": 6.052, "dielectric_dependent_pbe0_with_vibrations": 5.937}, "cations": {"Al": {"anions_around": 4.5, "median_bond_angstrom": 1.796}, "Sc": {"anions_around": 6.079, "median_bond_angstrom": 2.119}}, "largest_force_left_ev_angstrom": 0.024, "structure_from_learned_potential": {"lattice_angstrom": [[10.836, 0.0, 0.0], [0.0, 10.836, 0.0], [0.0, 0.0, 10.836]], "sites_fractional": [["O", 0.15, 0.8596, 0.0726], ["Al", 0.98, 0.2144, 0.1446], ["Sc", 0.5732, 0.7812, 0.6683], ["Sc", 0.4404, 0.5037, 0.0964], ["Sc", 0.1595, 0.6326, 0.5435], ["Sc", 0.9968, 0.4194, 0.5315], ["O", 0.1767, 0.1814, 0.9101], ["O", 0.9608, 0.6101, 0.5717], ["O", 0.819, 0.4351, 0.0411], ["O", 0.6622, 0.7252, 0.8514], ["O", 0.5054, 0.0648, 0.4436], ["O", 0.1363, 0.7271, 0.7344], ["Sc", 0.1107, 0.0102, 0.9827], ["Sc", 0.2209, 0.7059, 0.1365], ["O", 0.9371, 0.1084, 0.4611], ["Sc", 0.702, 0.5457, 0.9455], ["Al", 0.0428, 0.8712, 0.7595], ["Sc", 0.5564, 0.0401, 0.8494], ["Al", 0.4076, 0.0408, 0.0716], ["Sc", 0.7876, 0.1983, 0.3927], ["O", 0.5555, 0.5835, 0.3516], ["O", 0.0254, 0.9607, 0.6244], ["O", 0.5974, 0.3652, 0.5919], ["O", 0.9548, 0.9489, 0.8898], ["O", 0.2575, 0.0739, 0.1162], ["Sc", 0.5406, 0.5096, 0.7082], ["Sc", 0.763, 0.308, 0.6866], ["O", 0.8928, 0.6241, 0.9288], ["O", 0.5164, 0.0933, 0.1779], ["Sc", 0.4866, 0.7341, 0.9295], ["O", 0.5053, 0.5305, 0.8994], ["O", 0.6305, 0.3108, 0.3382], ["Sc", 0.6373, 0.9504, 0.1395], ["O", 0.8267, 0.3627, 0.4953], ["O", 0.2834, 0.0005, 0.6118], ["Sc", 0.8573, 0.0355, 0.6104], ["O", 0.7108, 0.9726, 0.9517], ["Sc", 0.2922, 0.1096, 0.7686], ["Sc", 0.2921, 0.5187, 0.8449], ["O", 0.5785, 0.3725, 0.0698], ["O", 0.4677, 0.8894, 0.7793], ["O", 0.3233, 0.6513, 0.9896], ["O", 0.3459, 0.323, 0.2214], ["Sc", 0.2973, 0.8277, 0.7022], ["Sc", 0.4676, 0.218, 0.3126], ["O", 0.7211, 0.893, 0.6033], ["O", 0.8524, 0.2583, 0.2291], ["O", 0.7018, 0.1505, 0.5642], ["O", 0.096, 0.3327, 0.155], ["Sc", 0.394, 0.6725, 0.3821], ["Sc", 0.8223, 0.729, 0.5741], ["O", 0.8076, 0.7753, 0.3881], ["O", 0.7974, 0.8223, 0.1321], ["O", 0.9519, 0.2177, 0.9824], ["Sc", 0.2125, 0.4279, 0.3151], ["Sc", 0.8898, 0.92, 0.2622], ["O", 0.5909, 0.6372, 0.0861], ["Sc", 0.1219, 0.1064, 0.5248], ["Sc", 0.9901, 0.4923, 0.0389], ["O", 0.741, 0.0273, 0.301], ["O", 0.6715, 0.1943, 0.8505], ["O", 0.1014, 0.464, 0.8942], ["Sc", 0.674, 0.6883, 0.2476], ["O", 0.2714, 0.7717, 0.5201], ["O", 0.3054, 0.8218, 0.2814], ["O", 0.1579, 0.4908, 0.664], ["O", 0.0566, 0.6126, 0.1541], ["O", 0.3407, 0.3914, 0.9781], ["O", 0.6683, 0.6196, 0.5969], ["O", 0.4058, 0.2678, 0.484], ["Sc", 0.1672, 0.9473, 0.2418], ["Sc", 0.0481, 0.2852, 0.813], ["Sc", 0.8223, 0.8056, 0.922], ["Sc", 0.2494, 0.2627, 0.0681], ["O", 0.1931, 0.9447, 0.8241], ["O", 0.5765, 0.8412, 0.2728], ["O", 0.9026, 0.7727, 0.7444], ["O", 0.0074, 0.053, 0.1691], ["O", 0.3906, 0.3968, 0.7375], ["O", 0.9304, 0.4055, 0.717], ["O", 0.0377, 0.822, 0.3092], ["O", 0.6785, 0.4267, 0.8058], ["O", 0.3055, 0.5223, 0.4677], ["Sc", 0.9573, 0.6505, 0.3077], ["Sc", 0.2825, 0.364, 0.5821], ["Al", 0.5329, 0.1948, 0.5659], ["Sc", 0.5213, 0.3202, 0.9001], ["O", 0.2197, 0.0523, 0.3817], ["O", 0.4821, 0.9053, 0.024], ["O", 0.4737, 0.1438, 0.7092], ["O", 0.3189, 0.5723, 0.23], ["O", 0.1721, 0.2215, 0.6754], ["O", 0.425, 0.1408, 0.9405], ["Sc", 0.8295, 0.1099, 0.9035], ["Sc", 0.6342, 0.9281, 0.4279], ["O", 0.4177, 0.6675, 0.7308], ["O", 0.792, 0.5376, 0.2883], ["Sc", 0.6678, 0.4694, 0.4497], ["Sc", 0.352, 0.941, 0.4519], ["Sc", 0.9965, 0.5877, 0.7664], ["Sc", 0.7265, 0.3849, 0.1852], ["O", 0.1374, 0.3132, 0.4556], ["O", 0.498, 0.8169, 0.5039], ["O", 0.0742, 0.5389, 0.391], ["O", 0.8967, 0.1662, 0.7392]]}, "structure_after_r2scan": {"lattice_angstrom": [[10.84, -0.146, -0.009], [-0.146, 10.68, -0.121], [-0.009, -0.121, 10.95]], "sites_fractional": [["O", 0.1467, 0.8527, 0.0725], ["Al", 0.9791, 0.2182, 0.143], ["Sc", 0.574, 0.7802, 0.6656], ["Sc", 0.4413, 0.5042, 0.0987], ["Sc", 0.1599, 0.6313, 0.5419], ["Sc", 0.9967, 0.4174, 0.5304], ["O", 0.1715, 0.1813, 0.9121], ["O", 0.9602, 0.6105, 0.5668], ["O", 0.8124, 0.4538, 0.0547], ["O", 0.6634, 0.7255, 0.8521], ["O", 0.507, 0.0624, 0.4444], ["O", 0.1346, 0.7299, 0.7272], ["Sc", 0.1158, 0.0036, 0.9829], ["Sc", 0.2211, 0.7016, 0.1361], ["O", 0.9371, 0.1099, 0.4605], ["Sc", 0.7005, 0.5501, 0.9484], ["Al", 0.0428, 0.8746, 0.7551], ["Sc", 0.5585, 0.0407, 0.8529], ["Al", 0.4103, 0.041, 0.072], ["Sc", 0.7874, 0.1987, 0.3927], ["O", 0.5535, 0.5778, 0.3474], ["O", 0.0238, 0.9617, 0.6221], ["O", 0.5977, 0.3628, 0.5937], ["O", 0.9573, 0.9538, 0.8868], ["O", 0.2599, 0.0699, 0.1143], ["Sc", 0.5418, 0.5075, 0.7099], ["Sc", 0.7628, 0.3086, 0.6887], ["O", 0.8964, 0.6258, 0.9249], ["O", 0.5176, 0.0924, 0.1807], ["Sc", 0.4871, 0.7339, 0.9262], ["O", 0.5051, 0.5294, 0.8991], ["O", 0.6297, 0.3072, 0.3408], ["Sc", 0.6362, 0.9478, 0.1418], ["O", 0.8246, 0.3634, 0.4969], ["O", 0.2857, 0.0023, 0.6125], ["Sc", 0.8575, 0.0386, 0.6096], ["O", 0.7137, 0.9757, 0.9556], ["Sc", 0.2922, 0.115, 0.7682], ["Sc", 0.2942, 0.5175, 0.8466], ["O", 0.5769, 0.3723, 0.0686], ["O", 0.4709, 0.8881, 0.7787], ["O", 0.325, 0.6504, 0.9906], ["O", 0.3486, 0.321, 0.2233], ["Sc", 0.2991, 0.8298, 0.7005], ["Sc", 0.4635, 0.2144, 0.3174], ["O", 0.722, 0.8923, 0.6051], ["O", 0.8518, 0.2587, 0.2283], ["O", 0.7024, 0.148, 0.5639], ["O", 0.1021, 0.3313, 0.1597], ["Sc", 0.3956, 0.67, 0.38], ["Sc", 0.824, 0.7303, 0.572], ["O", 0.8049, 0.7804, 0.3881], ["O", 0.7952, 0.8203, 0.1311], ["O", 0.9458, 0.243, 0.9843], ["Sc", 0.2106, 0.4222, 0.3133], ["Sc", 0.8893, 0.9213, 0.2605], ["O", 0.589, 0.6398, 0.0861], ["Sc", 0.1224, 0.1073, 0.5226], ["Sc", 0.9868, 0.492, 0.0321], ["O", 0.7402, 0.0261, 0.3001], ["O", 0.6755, 0.1954, 0.8515], ["O", 0.1043, 0.4684, 0.8901], ["Sc", 0.6751, 0.6861, 0.2477], ["O", 0.2737, 0.7719, 0.5193], ["O", 0.3027, 0.822, 0.2809], ["O", 0.1551, 0.4895, 0.6593], ["O", 0.0538, 0.6077, 0.1559], ["O", 0.341, 0.39, 0.9784], ["O", 0.6671, 0.6194, 0.5958], ["O", 0.4043, 0.263, 0.4883], ["Sc", 0.1682, 0.9463, 0.2407], ["Sc", 0.0503, 0.288, 0.8117], ["Sc", 0.8242, 0.8088, 0.9211], ["Sc", 0.2518, 0.2604, 0.0697], ["O", 0.1954, 0.945, 0.822], ["O", 0.5739, 0.8366, 0.2741], ["O", 0.9019, 0.7724, 0.7428], ["O", 0.006, 0.0549, 0.1599], ["O", 0.3881, 0.3934, 0.7373], ["O", 0.9305, 0.4071, 0.7155], ["O", 0.0349, 0.8242, 0.3085], ["O", 0.6788, 0.4281, 0.8073], ["O", 0.3061, 0.5213, 0.4662], ["Sc", 0.9578, 0.6461, 0.3089], ["Sc", 0.282, 0.3655, 0.5798], ["Al", 0.5322, 0.193, 0.5688], ["Sc", 0.5197, 0.3201, 0.8989], ["O", 0.2235, 0.053, 0.3819], ["O", 0.4833, 0.9052, 0.0224], ["O", 0.4773, 0.1467, 0.7147], ["O", 0.3165, 0.5697, 0.229], ["O", 0.1711, 0.2221, 0.6764], ["O", 0.4252, 0.1403, 0.9429], ["Sc", 0.8319, 0.1162, 0.9062], ["Sc", 0.6362, 0.9257, 0.4285], ["O", 0.417, 0.6634, 0.7322], ["O", 0.7889, 0.5364, 0.2989], ["Sc", 0.6668, 0.4692, 0.4502], ["Sc", 0.3515, 0.9403, 0.452], ["Sc", 0.9962, 0.5899, 0.7633], ["Sc", 0.7222, 0.3811, 0.1876], ["O", 0.1367, 0.3082, 0.4559], ["O", 0.4989, 0.8138, 0.5039], ["O", 0.0751, 0.535, 0.3898], ["O", 0.8969, 0.1681, 0.7418]]}, "run_times": ["r²SCAN and HSE06 on the channel's crystal in our DFT code (8 atoms): 46 s on 16 vCPUs (Intel Xeon).", "melt and quench of the insulator on the channel with PET-MAD, 10 runs (235 atoms): 627 to 3,655 s each on 16 vCPUs (AMD EPYC, Intel Xeon).", "r²SCAN relaxation of the stack in our DFT code, 10 runs (235 atoms): 264 to 605 s each on 16 vCPUs (Intel Xeon).", "melt, quench and vibrations of the glass with PET-MAD, on its energy's gradient, 6 runs (105 atoms): 2,249 to 2,988 s each on 4 vCPUs (Intel Xeon).", "r²SCAN relaxation of the glass in our DFT code, 6 runs (105 atoms): 82 to 464 s each on 16 vCPUs (AMD EPYC, Intel Xeon).", "levels of the glass in our DFT code, once with HSE06 and twice with dielectric-dependent PBE0, 6 runs (105 atoms): 220 to 344 s each on 16 vCPUs (AMD EPYC)."]}